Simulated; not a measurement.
{"fragment": "SiF2", "formula": "SiF2", "covered_by": "Si*, 24 in the cell, or 17.6 a nm²", "face": "C54-TiSi₂(111)", "about": "Part of a network of reactions for the thermal atomic layer deposition of TiSi2 on itself. The slab was cut from the crystal at rev-vdW-DF2's lattice (a = 4.805, b = 8.267, c = 8.541 Å), and is 6.9 Å thick, with its lowest 42% of atoms held and Si outermost. In rev-vdW-DF2 it had the lowest surface energy of 26 endings of 9 low-index faces that aren't polar, each in its smallest cell, at chemical potentials midway between those of the film's equilibria with its two neighbouring solids. In rev-vdW-DF2's tests of this slab with Cl, CO and an adatom, a finer k-mesh than the energies' moved an energy of adsorption by up to 0.01 eV (1.1%), a wider cell (where the site was the same) by 0.006 eV (0.5%), and more held layers by 0.04 eV (3.5%), where the percentages are of those energies' mean size. The film is taken to be this form of the crystal, though it may grow in another, or be amorphous.", "method": "Plane-wave PAW DFT in our DFT code. rev-vdW-DF2 made the structures and vibrations, from starts that learned potentials proposed, and r²SCAN+rVV10, optB88-vdW and RPBE are single points on those structures. optB88-vdW is close kin to rev-vdW-DF2, so their agreement shows little. RPBE has no dispersion, so it binds large fragments too weakly, to the slab and to each other. A star marks what is adsorbed. Energies are electronic, with no zero-point energy unless they say so. PET-MAD ran with D3 dispersion. The slab is Ti24Si48, with its lowest 30 atoms held, in a cell of 1.36 nm² by 25 Å, with a dipole correction. Its k-mesh is 2×2 shifted for structures and 3×3 for energies, which are extrapolated from a Gaussian smearing of 0.2 eV. Each energy had a search for lower electronic states. rev-vdW-DF2's also tested for a magnet, and the other methods have spin only where it found one. In a bond or a structure the slab's atoms are marked (s) and the layer's (l), and z is from the slab's highest atom under the layer alone. Atoms count as bonded within 1.22 times the sum of their covalent radii plus 0.1 Å, and hollows of different stacking aren't told apart. Wavenumbers are with the slab held still, so by the reduced mass the stretch of a bond to one of its atoms is too low, by up to about half where that atom is much the lighter. The layer is held still too, so the stretch of a heavy atom's bond to one of its light atoms can be several times too low. The layer serves as the surface. Its atoms stay near their places in the lowest arrangement found in which all touch the slab, and none of the slab's moves by over about 1.8 Å. Each energy is taken against that layer alone. Whatever the equation names is added to the whole layer. Whether such a layer would form, or last at a process's temperature, isn't tested here.", "the_layer_alone_in_rev-vdW-DF2": {"copies_by_their_bonds": {"Si to 1 Si": 9, "Si to 2 Si and 1 Ti": 6, "Si to 4 Si and 2 Ti": 3, "Si to 3 Si and 2 Ti": 2, "Si to 2 Si": 1, "Si to 2 Si and 2 Ti": 1, "Si to 3 Si and 1 Ti": 1, "Si to 1 Si and 1 Ti": 1}, "contacts_of_bonding_length_between_copies": {"Si–Si": 41}, "it_rebuilds_the_face": "It moves atoms of the slab by up to about 1.1 Å."}, "known_errors": ["Against 9 binding energies of H, O and small molecules on Ru, Rh and Ir, derived from measurements, the mean absolute error was 0.33 eV (29% of the mean size) in rev-vdW-DF2, 0.49 (43%) in r²SCAN+rVV10, 0.33 (29%) in optB88-vdW and 0.29 (25%) in RPBE. In rev-vdW-DF2, all of them were too strong. RPBE's error is mostly that of NH₃ and two alkanes, which it binds too weakly or not at all. In rev-vdW-DF2, 7 differences between them of over 0.2 eV (0.61 on average) were 25% off, and 100% had the right sign. So rev-vdW-DF2 missed our pass mark (0.2 eV and 25%, with differences under 50% off and 85% right in sign). Trends between faces are barely tested. No measured case had a halogen, a precursor or a large ligand, or was on Mo or a compound.", "That check is of clean faces. Among spectators only two values were checked, water's binding among O on Ru and CO's barrier to burning among O on Rh (with 0.44 of a layer, against the measured 0.5), and the mean absolute error was 0.18 eV (20% of the mean size) in rev-vdW-DF2, 0.33 (37%) in r²SCAN+rVV10, 0.18 (21%) in optB88-vdW and 0.27 (30%) in RPBE. These are too few for a pass.", "A lower arrangement may exist. A fragment that is no step's reactant has seldom had such a start.", "Of 161 random states and tops on covered faces, a search twice as long from another seed found one lower by over 0.1 eV for 29 (18%), by 1.12 eV at most, and only a higher one for 25. It found one for 1 of the 2 that had none.", "In 14 random cases with no spin in the narrower cells, VASP's r²SCAN+rVV10 gave the saddles' heights over their two ends within 0.008 eV of this program's on average (1.0% of their mean size), and 0.04 eV at worst."], "search": "The learned potential PET-MAD relaxed 112 starts, and then 64 changes to the lowest. Another learned potential relaxed the lowest again, with more starts. DFT relaxed 4 of the proposed structures.", "reaction": "SiF2(g) → SiF2*", "its_energy_eV": {"covered": {"r²SCAN+rVV10": -2.85, "optB88-vdW": -2.75, "RPBE": -2.19, "signs": "agree"}, "clean": {"rev-vdW-DF2": -1.66, "r²SCAN+rVV10": -2.0, "optB88-vdW": -1.61, "RPBE": -1.22}}, "rise_from_the_clean_face_eV": {"rev-vdW-DF2": -0.91, "r²SCAN+rVV10": -0.85, "optB88-vdW": -1.14, "RPBE": -0.98, "range": "0.29 eV, 30% of their mean size (0.29 eV without RPBE)", "signs": "agree"}, "in_rev-vdW-DF2": {"bonded": "Si to 2 Si", "bonded_on_the_clean_face": "Si to 2 Si and 1 Ti", "bonds_to_the_slab_Å": {"Si2–Si(l)": [2.38, 2.4]}, "own_bonds_Å": {"F1–Si2": 1.61, "Si2–F3": 1.61}, "bader_charge_e": -0.09, "bader_charges_e": {"F1": -0.86, "Si2": 1.62, "F3": -0.86}, "work_function_eV": {"the_layer_alone": 4.53, "with_it": 4.88}, "wavenumbers_cm-1": "37 125 130 155 162 332 367 794 852", "structure_Å": "F1 0.00 0.00 4.69; Si2 -0.10 -1.23 3.66; F3 -0.34 -2.54 4.58; Si(l) 1.86 -1.41 2.32; Si(l) -1.96 -1.04 2.15"}, "doubts": ["Some of these results are doubtful; see the notes after them."], "notes_on_the_results": {"doubts": ["SiF2* moves distant atoms of the slab or the layer by up to 1.51 Å, so its energy may include a change of the face itself."]}, "run_times": ["a search for a fragment's layers with the learned potential PET-MAD (102 atoms): 2,171 s on 16 vCPUs (AMD EPYC).", "anneals by molecular dynamics, and relaxations with a learned potential, and not DFT (96 atoms): 147 s on one shared H100.", "relaxations with a learned potential, and not DFT, 2 runs (96 to 99 atoms): 1 to 18 s each on one shared H100.", "rev-vdW-DF2 relaxation of a slab in our DFT code, 9 runs (96 to 99 atoms): 73 to 374 s each on 16 vCPUs (AMD EPYC, Intel Xeon).", "rev-vdW-DF2 single point on a slab in our DFT code, with a search for lower electronic states, 4 runs (96 to 99 atoms): 23 to 548 s each on 16 vCPUs (AMD EPYC, Intel Xeon).", "a search for a fragment's poses with the learned potential PET-MAD (99 atoms): 628 s on 16 vCPUs (AMD EPYC).", "r²SCAN+rVV10 single point on a slab in our DFT code, with a search for lower electronic states, 2 runs (96 to 99 atoms): 120 to 216 s each on 16 vCPUs (AMD EPYC, Intel Xeon).", "optB88-vdW single point on a slab in our DFT code, with a search for lower electronic states, 2 runs (96 to 99 atoms): 42 to 63 s each on 16 vCPUs (AMD EPYC).", "RPBE single point on a slab in our DFT code, with a search for lower electronic states, 2 runs (96 to 99 atoms): 35 to 40 s each on 16 vCPUs (AMD EPYC).", "rev-vdW-DF2 force constants of an adsorbate by finite differences in our DFT code (99 atoms): 301 s on 16 vCPUs (AMD EPYC)."]}